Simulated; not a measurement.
{"formula": "Hf2Co3CuAl2", "space_group": "P3m1", "property": "orbital make-up of the electronic states", "method": {"name": "r²SCAN, with Löwdin's projections of the states", "program": "our DFT code", "known_error": "In our tests on 61 crystals, our DFT code and VASP agreed within 0.05 eV on a centre and 1 point on a share nine times in ten, but another choice of orbitals often changes a share by 10 to 60% of itself, and typically moves a centre by 0.1 eV, or by 0.3 for an early metal's d and 0.7 for a metal's p."}, "notes": ["Our DFT code projects the states on free atoms' orbitals, made orthogonal by Löwdin's method, and our own script averages over energy, so counts and shares are approximate.", "A shell's centre is the mean energy of the middle 80% of its filled states, over all its element's atoms, and its marks are the means around their 10% and 90% points. Its count includes its share of the bonds, so a formally empty shell has one too.", "Energies are from the Fermi level, and states are counted down to −12 eV, or −17 for Hf 5d and Al 3p. A shell may have gaps between its marks, so its centre is a mean and needn't be a level. Weight in a distant band can pull a mark far out, and the centre too.", "Densities of states are of both spins, and are converged to about 5%, except beside narrow peaks and in dips. Those at the Fermi level are averaged over about 0.1 eV, so beside a steep edge they take in its tail.", "The rest of the states lies in shells that aren't named, such as most elements' outer s, or in no orbital, as between the atoms. Most metals' empty p shells aren't projected on, so their neighbours' counts and shares take in part of that weight.", "These states are calculated without spin–orbit coupling, which would split Hf 5d.", "The remaining notes are on the crystal's structure and ground state.", "r²SCAN puts the magnetic metals Cr, Fe and Co too low in energy beside many of their compounds, so one that has been made can seem unstable, most of all where that element is among its competing phases.", "r²SCAN can give a metal moments that are too large, or that the real one lacks, and can choose the wrong order."], "values": {"filled_shells": {"Hf 5d": {"electrons_per_atom": 3.2, "centre_eV": -2.36, "lower_mark_eV": -5.3, "upper_mark_eV": -0.4}, "Co 3d": {"electrons_per_atom": 7.8, "centre_eV": -2.04, "lower_mark_eV": -3.7, "upper_mark_eV": -0.8}, "Cu 3d": {"electrons_per_atom": 9.6, "centre_eV": -3.63, "lower_mark_eV": -4.4, "upper_mark_eV": -2.4}, "Al 3p": {"electrons_per_atom": 2.5, "centre_eV": -3.03, "lower_mark_eV": -6.0, "upper_mark_eV": -0.5}}, "states_at_the_fermi_level_per_eV_per_atom": 0.53, "mean_states_per_eV_per_atom_in_ranges_from_the_fermi_level": {"−1.5 to 0 eV": 1.04, "−0.3 to 0 eV": 0.64, "0 to 0.3 eV": 0.46, "0 to 1.5 eV": 0.46}, "shares_at_the_fermi_level_percent": {"Co 3d": 36, "Hf 5d": 27, "Al 3p": 20, "Cu 3d": 2, "the rest": 15}, "states_at_the_fermi_level_per_eV_per_atom_of_its_element": {"Hf 5d": 0.58, "Co 3d": 0.51, "Cu 3d": 0.096, "Al 3p": 0.42}}, "structure": {"cell": {"a": 4.133, "c": 7.885}, "sites": [["Hf", "1a", 0, 0, 0], ["Hf", "1b", "1/3", "2/3", 0.4832], ["Co", "1a", 0, 0, 0.3411], ["Co", "1a", 0, 0, 0.6444], ["Co", "1b", "1/3", "2/3", 0.1488], ["Cu", "1b", "1/3", "2/3", 0.8265], ["Al", "1c", "2/3", "1/3", 0.2348], ["Al", "1c", "2/3", "1/3", 0.7317]], "relaxed_in": "r²SCAN", "starting_structure": "a calculated one from the Open Quantum Materials Database"}, "ground_state": {"method": "r²SCAN", "program": "our DFT code", "energy_above_hull_meV_per_atom": 130, "magnetic_order": "antiferromagnetic"}, "notes_on_the_results": {"notes": ["Within 1.5 eV of the Fermi level the density of states, per eV and atom and averaged over about 0.1 eV, is highest (1.60) at the lower end of that range. Within 1.5 eV of the Fermi level it is lowest (0.32) at +0.70 eV."]}, "run_times": {"this_property": ["Our DFT code, r²SCAN single point with density of states (16 atoms, 486 k-points, 2,560-point k-mesh for the density of states, spin-polarised): 9.7 min on 16 vCPUs (Intel Xeon)."]}}